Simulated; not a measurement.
{"formula": "BiSBr", "space_group": "Pnma", "property": "electronic permittivity and Born charges", "method": {"name": "HSE06 perturbation theory, with the ions held, on the structure from r²SCAN+rVV10", "program": "dft", "known_error": "In our tests of HSE06 on 19 crystals without moments, the electronic permittivity was typically 2% from the measured one, and at worst 35% too low."}, "notes": ["The indices and the reflectance, at normal incidence, hold well below the gap and above the vibrations, and the polarisability is by Clausius and Mossotti's relation. A single permittivity is a mean over directions, and the single index and the reflectance follow from the mean electronic permittivity. The principal indices are listed lowest first, and the birefringence is their spread.", "Tensors have x along a and y in the plane of a and b, and a Born tensor is that of the atom at its site's listed position, with a row for each direction of the field.", "The structure's stability wasn't tested in HSE06.", "The values leave out spin–orbit coupling.", "The remaining notes are on the crystal's structure and ground state.", "Without spin–orbit coupling, the gap in r²SCAN+rVV10 of a compound of Pb, Bi or Po can be far wider than the real one, as it is in PbTe and Bi₂Te₃.", "With spin–orbit coupling a gap in r²SCAN+rVV10 is usually too narrow, so it needn't be nearer the real one than the gap without."], "caution": "Some of these results are doubtful; see the notes after them.", "values": {"electronic_permittivity": 7.26, "refractive_index": 2.69, "principal_refractive_indices": [2.469, 2.643, 2.949], "birefringence": 0.48, "reflectance_below_the_gap": 0.21, "electronic_polarisability_Å3_per_formula_unit": 13.2, "electronic_permittivity_tensor": [[6.1, 0, 0], [0, 8.7, 0], [0, 0, 6.98]], "born_charges_e": [{"site": "Bi", "mean": 4.3, "tensor": [[3.01, 0, 0.36], [0, 5.91, 0], [1.08, 0, 3.98]]}, {"site": "S", "mean": -2.18, "tensor": [[-1.39, 0, -0.01], [0, -3.08, 0], [0.71, 0, -2.07]]}, {"site": "Br", "mean": -2.12, "tensor": [[-1.62, 0, 0.6], [0, -2.83, 0], [0.97, 0, -1.91]]}]}, "structure": {"cell": {"a": 8.23, "b": 4.06, "c": 9.821}, "sites": [["Bi", "4c", 0.1366, 0.25, 0.132], ["S", "4c", 0.3344, 0.25, 0.4483], ["Br", "4c", 0.0106, 0.25, 0.6742]], "relaxed_in": "r²SCAN+rVV10", "starting_structure": "a calculated one from the Materials Project"}, "ground_state": {"method": "r²SCAN+rVV10", "program": "dft", "energy_above_hull_meV_per_atom": 0, "magnetic_order": "none"}, "notes_on_the_results": {"notes": ["Those differ slightly, which adds to the error of any difference between the runs, and can by itself fail a check.", "The field's first k-mesh was too coarse, so HSE06's response is from a finer one."]}, "run_times": {"this_property": ["HSE06 single point (12 atoms, 16 k-points): 10 s on 16 vCPUs (AMD EPYC).", "HSE06 DFPT permittivity and Born charges with their ground state (12 atoms, 16 k-points): 15 min on 16 vCPUs (AMD EPYC).", "r²SCAN DFPT permittivity and Born charges with their ground state (12 atoms, 16 k-points): 1.7 min on 4 vCPUs (AMD EPYC).", "r²SCAN DFPT permittivity and Born charges with their ground state (12 atoms, 60 k-points, further k-points of its own for the field's response): 15 s on 16 vCPUs (Intel Xeon).", "HSE06 DFPT permittivity and Born charges with their ground state (12 atoms, 72 k-points, further k-points of its own for the field's response): 95 s on 32 vCPUs (AMD EPYC).", "Together these used 5.0 vCPU-hours."]}}